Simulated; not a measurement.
{"formula": "CaNi5Si2", "space_group": "Immm", "property": "surface energy and work function", "of": {"face": "(1 0 3)", "termination": "Si, with 2 Ni at 0.52 Å beneath it as cut"}, "method": {"name": "r²SCAN on a slab", "program": "dft", "known_error": "In our r²SCAN tests, work functions were 0.2 eV too low on average and up to 0.7 (37 faces of 16 crystals), and five elements' mean surface energies within 21% of measurement; compounds' are untested."}, "notes": ["The slab has no spin, so any moment that Ni would take up at the face is left out.", "The surface stress is rough: in our test on one face of a metal, it went from 0.8 to 1.9 N/m with the mesh and the thickness.", "The cut breaks 17.5 Ni–Ni (2.56 to 2.76 Å), 13.1 Ni–Si (2.22 to 2.31 Å), 8.7 Ca–Ni (3.04 Å), 4.4 Ca–Si (2.94 Å) and 2.2 Ca–Ca (3.55 Å) bonds per nm², for the two new faces together.", "The slab is bare and stoichiometric. A learned potential (PET-OMat) chose its cut and starting positions, from which r²SCAN relaxed it. A reconstruction may have been missed, and no other thickness was tried."], "values": {"surface_energy_J_per_m2": 1.58, "work_function_eV": 4.21, "tensile_surface_stress_averaged_over_directions_N_per_m": 1.5, "outer_atoms_move_out_from_slab_middle_A": {"Si": -0.02}}, "structure": {"cell": {"a": 3.55, "b": 6.529, "c": 9.133}, "sites": [["Ca", "2a", 0, 0, 0], ["Ni", "2d", 0.5, 0, 0.5], ["Ni", "8l", 0, 0.1876, 0.3489], ["Si", "4j", 0.5, 0, 0.257]], "relaxed_in": "r²SCAN", "starting_structure": "a calculated one from the Alexandria database", "slab": {"atoms": 40, "thickness_A": 11.6, "surface_cell": {"a": 6.53, "b": 7.74, "gamma": 115.0}}}, "ground_state": {"method": "r²SCAN", "program": "dft", "energy_above_hull_meV_per_atom": 34, "magnetic_order": "none"}, "run_times": {"this_property": ["The learned potential PET-OMat, first guess at the structure, which DFT may not use (8 atoms): 9 s on 4 vCPUs (Intel Xeon).", "The learned potential PET-OMat, screening and relaxations of candidate slabs, 3 runs (at most 112 atoms): from 33 s (1 face) to 3.2 min (13 faces) on 16 vCPUs (AMD EPYC), summing to 4.5 min.", "r²SCAN relaxation in a fixed cell, 4 runs (cell with vacuum): from 31 s (48 atoms, 24 k-points, 5 steps) to 89 s (24 atoms, 121 k-points, 4 steps) on 16 vCPUs, summing to 3.7 min.", "r²SCAN single point, 8 runs: from 15 s (8 atoms, 2,349 k-points) to 2.4 min (48 atoms, 80 k-points, cell with vacuum) on 16 vCPUs, summing to 9.5 min.", "Together these used 4.7 vCPU-hours.", "These runs were for 4 cuts of its faces together."]}}